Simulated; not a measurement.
{"material": "Pm-3n V₃Si(100) on Fm-3m LaTe(100)", "family": "joints between two conductors", "design": {"substrate": "LaTe", "film": "V3Si", "fit": 1}, "method": "One abrupt interface between two stoichiometric slabs in vacuum, at 0 K, with the film strained to the substrate. Indices are on the axes of each space group's standard setting. Each crystal was relaxed beforehand in r²SCAN+rVV10 in VASP. The learned potential PET-MAD ranked its faces and endings, and with D3 chose the arrangement, and but for magnetic metals and some other magnets set the film's thinning and inner displacements and each slab's far face, which DFT holds as they are. r²SCAN+rVV10 in our DFT code (PAW, 480 eV, dipole correction) relaxed up to 6 Å on each side of the interface, and the same atoms of each slab alone, for up to three pairs of endings. The values are those of the pair with the highest work of separation less the cost of its two cuts, which is the potential's less what the bare slabs gain in DFT.", "check_against_measurements": {"summary": "The works were compared with published values for 30 pairs. The 6 pairs of solid elements, whose values rest on estimated surface energies, were 0.27 J/m² off (root mean square), but the 24 of a metal on a carbide, nitride or boride, mostly measured as liquid drops and then raised by 28% (the median by which the solid metals' calculated surface energies exceed their liquids' measured surface tensions), were 1.3 J/m² too high on average, and their differences hardly beat predicting none (1.15 against 1.26 J/m²). The work functions of 41 faces, nearly all of elements, were 0.31 eV off, and 0.11 eV too low on average. Works between other compounds, and the distance, are unchecked. About a fifth of the library was added after this comparison: most of its magnets, ordered alloys and semimetals, every crystal of over 24 atoms, and those with Pr, Nd or a noble gas.", "properties": {"work of separation": {"bar": "missed, with an error in a change of 1.18 J/m², against a bar of 0.45 and 1.44 for predicting no change", "least_change_taken_as_resolved": "1.45 J/m²"}, "contact potential": {"bar": "missed, with an error in a change of 0.41 eV, against a bar of 0.30 and 0.82 for predicting no change", "least_change_taken_as_resolved": "0.45 eV"}}}, "warnings": ["V₃Si is taken to have no magnetic order, and so has no spin here, whether or not r²SCAN would give it a moment.", "Nothing tests how far the two crystals would react in time, or whether this interface could be grown. Other faces, endings or oxygen contents can give very different values."], "substrate": {"formula": "LaTe", "space_group": "Fm-3m", "lattice_lengths_A": [6.466, 6.466, 6.466], "face": "(100)", "cells_in_the_ending": 1, "outer_planes_before_relaxing": "LaTe, LaTe at 3.2 Å", "on_the_relaxed_bare_face": "each element's outermost atom lies at a depth of 0.0 Å for Te and 0.5 Å for La", "bare_work_function_eV": 2.85}, "film": {"formula": "V3Si", "space_group": "Pm-3n", "lattice_lengths_A": [4.673, 4.673, 4.673], "face": "(100)", "cells_in_the_ending": 1, "outer_planes_before_relaxing": "V₂Si, V at 1.2 Å, V₂Si at 2.3 Å", "on_the_relaxed_bare_face": "each element's outermost atom lies at a depth of 0.0 Å for Si and 0.2 Å for V", "note": "The lattice lengths are the unstrained crystal's, and the bare levels the strained film's.", "bare_work_function_eV": 4.33}, "fit": "1 cell of V₃Si(100) on 1 of LaTe(100), with [001] along [011], in 20.9 Å² and 28 atoms; the film is strained by −2.2% and −2.2% in the plane and +1.8% along its normal", "values": {"work_of_separation_J_per_m2": 2.57, "shortest_distance_across_A": 2.9, "contact_potential_eV": 1.48}, "standard_errors": {}, "definitions": {"work_of_separation_J_per_m2": "The energy to part the interface into two relaxed slabs, with the film still strained.", "shortest_distance_across_A": "The shortest distance between an atom of the substrate and one of the film.", "contact_potential_eV": "The film's work function less the substrate's, on the bare faces that join."}, "search": ["the learned potential PET-MAD, with D3's dispersion, relaxed 32 placings of 2 pairs of endings, and has a work of separation of 2.63 J/m² for this one", "LaTe ends, before relaxing and in one cell of its face, in LaTe, LaTe at 3.2 Å", "V₃Si ends, before relaxing and in one cell of its face, in V₂Si, V at 1.2 Å, V₂Si at 2.3 Å"], "other_endings": ["in the same DFT with V₃Si ending in V, V₂Si at 1.2 Å, V at 2.3 Å, which ranks 0.43 J/m² behind: contact potential +0.84 eV and work of separation 2.15 J/m², with a bare work function of 3.69 eV for V₃Si and V–Te nearest across (its joined cell's furthest atom, of Te, moved 0.22 Å)"], "bonding": "shortest distance across 2.90 Å (V–Te, the film's atom first); contacts within 1.17 times their covalent radii and 0.7 Å of both atoms' shortest: V–Te 9.6 per nm² at 2.90 Å, Si–La 9.6 per nm² at 3.31–3.32 Å, V–La 23.9 per nm² at 3.32–3.42 Å", "structure": {"cell_A": [[4.572, 0.0, 0.0], [0.0, 4.572, 0.0], [0.0, 0.0, 36.0]], "symbols": "La Te La Te La Te La Te V V V Si V V V Si V V V Si V V V Si V V V Si", "substrate_atoms": 8, "positions_from_the_learned_potential_A": [[2.3, 2.28, 6.97], [0.02, 4.56, 6.56], [0.01, 4.57, 9.89], [2.29, 2.28, 10.05], [2.26, 2.28, 13.13], [4.55, 4.57, 13.26], [4.56, 4.56, 16.7], [2.27, 2.27, 16.3], [4.56, 4.56, 29.44], [3.49, 2.27, 28.3], [1.06, 2.27, 28.29], [2.27, 4.56, 28.32], [4.56, 4.56, 27.23], [2.27, 3.43, 25.96], [2.28, 1.12, 25.96], [4.56, 2.27, 25.95], [4.56, 4.56, 24.78], [3.43, 2.27, 23.61], [1.12, 2.27, 23.61], [2.28, 4.56, 23.62], [4.56, 4.56, 22.41], [2.27, 3.42, 21.29], [2.27, 1.12, 21.29], [4.56, 2.27, 21.27], [4.56, 4.56, 19.99], [3.48, 2.27, 18.95], [1.07, 2.27, 18.95], [2.28, 4.56, 19.05]], "relaxed_positions_A": [[2.3, 2.28, 6.97], [0.02, 4.56, 6.56], [0.01, 4.57, 9.89], [2.29, 2.28, 10.05], [2.29, 2.28, 13.15], [4.57, 4.56, 13.26], [4.56, 4.56, 16.7], [2.28, 2.28, 16.34], [4.56, 4.56, 29.54], [3.49, 2.27, 28.4], [1.06, 2.28, 28.4], [2.27, 4.56, 28.42], [4.56, 4.56, 27.34], [2.27, 3.43, 26.07], [2.27, 1.12, 26.07], [4.56, 2.28, 26.05], [4.56, 4.56, 24.89], [3.43, 2.28, 23.69], [1.12, 2.28, 23.7], [2.28, 4.56, 23.7], [4.56, 4.56, 22.5], [2.28, 3.43, 21.35], [2.28, 1.12, 21.35], [4.56, 2.28, 21.34], [4.56, 4.56, 20.02], [3.46, 2.28, 18.99], [1.09, 2.28, 18.99], [2.28, 4.56, 19.1]], "largest_force_eV_per_A": 0.02}, "run_times": ["structure search with the learned potential PET-MAD and D3 (28 atoms): 90 s on 16 vCPUs (AMD EPYC).", "r²SCAN+rVV10 relaxation of a slab in our DFT code, 5 runs (8 to 28 atoms): 26 to 145 s each on 16 vCPUs (AMD EPYC, Intel Xeon).", "r²SCAN+rVV10 single point of a slab in our DFT code, 5 runs (8 to 28 atoms): 13 to 104 s each on 16 vCPUs (AMD EPYC, Intel Xeon)."]}